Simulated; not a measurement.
{"formula": "CdTe", "space_group": "F-43m", "property": "a dopant's or impurity's charge states, levels and formation energy", "of": {"defect": "Hf on Cd's site"}, "series": ["Guests on Cd's site in CdTe (F-43m)", "Hf on Cd's site in different crystals"], "results": {"r²SCAN+rVV10": {"method": {"name": "r²SCAN+rVV10 supercell at one k-point, searched from several starting structures in PBEsol, corrected for its size, and set against HSE06's band edges, with the energies of the states that are stable or nearly so from a larger supercell of 128 atoms at four k-points", "program": "VASP 6.6.1 for the supercells and the alignment of the band edges, and our DFT code for the host's permittivities, gap in HSE06 and competing phases, with our own scripts for the search, the relaxations and the size correction", "known_error": "As it's run here, against 33 measured levels of 4d and 5d metals on a site (21 in Si or Ge), this method was 0.18 eV off on average, or 14% of the gap (35% at worst), and mostly too high, where guessing mid-gap is 26% off. Any that it didn't find in the gap (5) count as at its edge. That passed our mark. The tests of the method as it's run here weren't blind: the calculation, and our rules for which values count, were refined after results on those cases had been seen, though nothing was fitted to them. Formation energies were checked only for 8 interstitial 3d metals in Si, and were 0.43 eV (16%) from measured ones on average, and mostly too low.", "formation_energies": "They are VASP's, all lowered by 0.01 eV, which is our DFT code's difference from it on single points at a charge of +2, each with its own elements. That is because VASP's PAW files here are lighter."}, "values": {"host_band_gap_in_HSE06_eV": 1.57, "stable_charges": [2, 1, 0], "further_charges_may_be_stable": true, "transition_levels": [{"charges": "+2/+1", "rests_on": "the carrier's orbital in the distorted cell without it, which avoids self-interaction", "above_valence_band_eV": 1.19, "below_conduction_band_eV": 0.38, "kind": "electron localised at the defect"}, {"charges": "+1/0", "above_valence_band_eV": null, "below_conduction_band_eV": null}], "formation_energy_with_fermi_level_at_valence_band_top_eV": {"+2": -0.39, "+1": 0.81, "0": null}, "formation_energy_with_fermi_level_in_mid_gap_eV": 1.19, "growth_for_these_energies": {"favours_the_defect": "most", "chemical_potentials_from_elements_at_0_K_eV": {"Hf": -0.87, "Cd": 0.0}, "in_equilibrium_with": ["elemental Cd", "solid HfTe₂ from the Materials Project"]}, "unpaired_electrons": {"+2": 0, "+1": 1}, "capture_of_a_carrier": {"charge_before": 1, "captures": "hole", "zero_phonon_line_eV": 1.19, "relaxation_energy_eV": 0.17, "mean_phonon_energy_meV": 16, "huang_rhys_factor": 10.6, "classical_barrier_to_nonradiative_capture_eV": 1.5, "emission_peak_if_radiative_eV": 1.02, "emission_width_at_300_K_eV": 0.23}}, "bader_charges": {"method": "Bader's partition of r²SCAN+rVV10's density in our DFT code, on VASP's structures and spins, in units of e. They are usually much smaller than formal charges.", "by_the_cell's_charge": {"+2": {"guest": 1.83, "atom_that_it_replaces": 0.61, "nearest_neighbours": [{"element": "Te", "count": 4, "mean_charge": -0.77, "in_the_perfect_crystal": -0.61}]}}}, "second_code": {"method": "Our DFT code repeated the stable states in r²SCAN+rVV10 as single points on VASP's structures and spins, with its own PAW files and its own energies of the elements. It then searched each for a lower electronic state, with the spin free and the atoms held. The structures, the band edges, any change in a larger supercell and any hydrogen-like estimate are taken from the first calculation, so those aren't checked. For a localised carrier only the closed shell at its structure was repeated, since its energy is taken from that.", "levels_above_valence_band": {"(+2/+1)": {"VASP_eV": 1.19, "dft_eV": 1.19, "difference_as_percent_of_the_gap": -0.1}}, "formation_energy_from_the_elements_in_mid_gap": {"VASP_eV": 0.32, "dft_eV": 0.32, "difference_as_percent": -1.3}, "search_by_charge": {"+2": "It found no state more than 0.05 eV lower."}}}, "HSE06": {"method": {"name": "HSE06 supercell at one k-point, with the atoms relaxed from where r²SCAN+rVV10 left them after a search in PBEsol, and corrected for its size, with r²SCAN+rVV10's changes of energy in a larger supercell of 128 atoms at four k-points", "program": "Our DFT code, after the semilocal runs in VASP 6.6.1, with our own scripts for the search, the relaxations and the size correction", "known_error": "As it's run here, against 33 measured levels of 4d and 5d metals on a site (21 in Si or Ge), this method was 0.12 eV off on average, or 10% of the gap (32% at worst), and mostly too high, where guessing mid-gap is 26% off. Any that it didn't find in the gap (6) count as at its edge. That passed our mark. The tests of the method as it's run here weren't blind: the calculation, and our rules for which values count, were refined after results on those cases had been seen, though nothing was fitted to them."}, "values": {"host_band_gap_eV": 1.57, "stable_charges": [2, 1, 0], "further_charges_may_be_stable": true, "transition_levels": [{"charges": "+2/+1", "above_valence_band_eV": 1.18, "below_conduction_band_eV": 0.4}, {"charges": "+1/0", "above_valence_band_eV": null, "below_conduction_band_eV": null}]}}, "DD-RSH-CAM": {"method": {"name": "DD-RSH-CAM supercell at one k-point, with the atoms relaxed from where r²SCAN+rVV10 left them after a search in PBEsol, and corrected for its size, with r²SCAN+rVV10's changes of energy in a larger supercell of 128 atoms at four k-points", "program": "Our DFT code, after the semilocal runs in VASP 6.6.1, with our own scripts for the search, the relaxations and the size correction", "known_error": "As it's run here, against 31 measured levels of 4d and 5d metals on a site (21 in Si or Ge), this method was 0.17 eV off on average, or 13% of the gap (32% at worst), and mostly too high, where guessing mid-gap is 25% off. Any that it didn't find in the gap (6) count as at its edge. That passed our mark. It gave no value for 2 more. The tests of the method as it's run here weren't blind: the calculation, and our rules for which values count, were refined after results on those cases had been seen, though nothing was fitted to them."}, "values": {"host_band_gap_eV": 1.96, "stable_charges": [2, 1, 0], "transition_levels": [{"charges": "+2/+1", "above_valence_band_eV": 1.33, "below_conduction_band_eV": 0.63}, {"charges": "+1/0", "above_valence_band_eV": 1.92, "below_conduction_band_eV": 0.04}]}}}, "formation_energy_from_the_elements_in_mid_gap": {"about": "The guest comes from its element at 0 K, and any atom that it replaces returns to its own, so no compound limits their chemical potentials. The Fermi level is in the middle of HSE06's gap, and each method has its own lowest charge there. The elements have r²SCAN's structures and magnetic orders in each method, but for weak moments and moves worth under 0.05 eV, and any change that r²SCAN found in a larger supercell is added in each. Unless it's noted otherwise, the r²SCAN and rev-vdW-DF2 values are VASP's, shifted by our DFT code's difference from it on single points in r²SCAN. The HSE06 value comes from the same code and supercells as its levels, with no dispersion forces. The rev-vdW-DF2 value comes from single points in VASP on r²SCAN's structures and spins, at each charge within 0.5 eV of the lowest in r²SCAN. HSE06's and rev-vdW-DF2's formation energies haven't been checked against measurements. HSE06's value rests on elemental Hf, and a hybrid is poorly suited to a metal with partly filled d bands.", "r²SCAN+rVV10": {"program": "VASP, shifted towards our DFT code", "charge": 2, "energy_eV": 0.32}, "HSE06": {"program": "our DFT code", "charge": 2, "energy_eV": 0.39, "by_charge_with_fermi_level_at_valence_band_top_eV": {"+2": -1.18, "+1": -0.01}}, "rev-vdW-DF2": {"program": "VASP, shifted towards our DFT code", "charge": 2, "energy_eV": 0.41}, "agreement": {"on_the_sign": "they agree", "spread_eV": 0.09, "spread_as_percent_of_the_mean_size": 24}}, "explaining_quantities": {"about": "These are for the first supercell, and the charges that came out stable, except those whose energy is only an estimate. Each functional relaxes from the last one's structure, and stops once it's predicted to gain under 8 meV more (16 in r²SCAN, after its first step), so distances may be a few hundredths of an Å off its own minimum, or still the last one's. One k-point can split bonds that should be equal, by as much as 6% for a soft centre in a narrow gap, and so a splitting of that size doesn't show a real distortion. A guest's move off its site may be false too. Orbitals are Kohn–Sham ones at the supercell's one k-point, which misses the band edges, and count from that functional's own valence-band top with no correction for the cell's charge, so they aren't transition levels. The nearest atoms needn't all be bonded.", "host_band_edges_on_r²SCAN+rVV10's_structure_with_the_mean_potentials_aligned": {"r²SCAN+rVV10": {"valence_band_top_eV": 0.0, "conduction_band_bottom_eV": 1.17}, "HSE06": {"valence_band_top_eV": -0.25, "conduction_band_bottom_eV": 1.32}}, "host_static_permittivity_in_r²SCAN_principal_values": [10.4, 10.4, 10.4], "r²SCAN+rVV10": {"moments_and_shares": "within VASP's atomic spheres", "nearest_atoms_of_the_replaced_atom_Å": {"Te": [2.81, 2.82, 2.83, 2.83]}, "by_charge": {"+2": {"no_atom_moved_in_this_functional": true, "nearest_atoms_Å": {"Te": [2.74, 2.75, 2.76, 2.76]}, "guest_off_its_site_Å": 0.08, "largest_move_of_a_host_atom_Å": 0.13, "the_cell's_moment_μB": 0, "highest_filled_orbital": {"eV": -0.18, "percent_on_the_guest": 1}, "lowest_empty_orbital": {"eV": 1.43, "percent_on_the_guest": 71}}, "+1": {"nearest_atoms_Å": {"Te": [2.77, 2.77, 2.78, 2.78]}, "guest_off_its_site_Å": 0.06, "largest_move_of_a_host_atom_Å": 0.08, "percent_of_the_trapped_carrier_on_the_guest": 74}}}, "HSE06": {"moments_and_shares": "Hirshfeld's and Voronoi's, in our DFT code", "nearest_atoms_of_the_replaced_atom_Å": {"Te": [2.81, 2.82, 2.83, 2.83]}, "by_charge": {"+2": {"nearest_atoms_Å": {"Te": [2.75, 2.76, 2.77, 2.77]}, "guest_off_its_site_Å": 0.06, "largest_move_of_a_host_atom_Å": 0.13, "the_cell's_moment_μB": 0, "highest_filled_orbital": {"eV": -0.21, "percent_on_the_guest": 1}, "lowest_empty_orbital": {"eV": 1.9, "percent_on_the_guest": 54}}, "+1": {"nearest_atoms_Å": {"Te": [2.81, 2.82, 2.82, 2.82]}, "guest_off_its_site_Å": 0.04, "largest_move_of_a_host_atom_Å": 0.07, "the_cell's_moment_μB": 1, "moment_on_the_guest_μB": 0.73, "highest_filled_orbital": {"eV": 1.14, "percent_on_the_guest": 60}, "lowest_empty_orbital": {"eV": 2.21, "percent_on_the_guest": 54}}}}, "DD-RSH-CAM": {"moments_and_shares": "Hirshfeld's and Voronoi's, in our DFT code", "nearest_atoms_of_the_replaced_atom_Å": {"Te": [2.81, 2.82, 2.83, 2.83]}, "by_charge": {"+2": {"no_atom_moved_in_this_functional": true, "nearest_atoms_Å": {"Te": [2.74, 2.75, 2.76, 2.76]}, "guest_off_its_site_Å": 0.08, "largest_move_of_a_host_atom_Å": 0.13, "the_cell's_moment_μB": 0, "highest_filled_orbital": {"eV": -0.22, "percent_on_the_guest": 1}, "lowest_empty_orbital": {"eV": 2.2, "percent_on_the_guest": 53}}, "+1": {"nearest_atoms_Å": {"Te": [2.81, 2.81, 2.82, 2.82]}, "guest_off_its_site_Å": 0.05, "largest_move_of_a_host_atom_Å": 0.07, "the_cell's_moment_μB": 1, "moment_on_the_guest_μB": 0.74, "highest_filled_orbital": {"eV": 1.12, "percent_on_the_guest": 60}, "lowest_empty_orbital": {"eV": 2.52, "percent_on_the_guest": 54}}, "0": {"no_atom_moved_in_this_functional": true, "nearest_atoms_Å": {"Te": [2.8, 2.8, 2.82, 2.82]}, "guest_off_its_site_Å": 0.04, "largest_move_of_a_host_atom_Å": 0.02, "the_cell's_moment_μB": 2, "moment_on_the_guest_μB": 1.31, "highest_filled_orbital": {"eV": 1.73, "percent_on_the_guest": 58}, "lowest_empty_orbital": {"eV": 2.91, "percent_on_the_guest": 5}}}}}, "structure": {"host": {"relaxed_in": "r²SCAN+rVV10", "relaxed_by": "our DFT code", "cell": {"a": 6.517}, "sites": [["Cd", "4a", 0, 0, 0], ["Te", "4c", 0.25, 0.25, 0.25]], "starting_structure": "a measured one from the Crystallography Open Database"}, "defect_in_r²SCAN+rVV10": {"supercell_vectors_Å": [[9.775, 0.0, -9.775], [0.0, 9.775, -9.775], [9.775, 9.775, 0.0]], "the_16_nearest_atoms_from_the_guest_by_charge_Å": {"+2": [["Te", -1.56, 1.65, -1.55], ["Te", 1.56, 1.63, 1.56], ["Te", 1.64, -1.53, -1.6], ["Te", -1.61, -1.54, 1.63], ["Cd", -3.3, -3.23, -0.05], ["Cd", -0.04, -3.23, -3.3], ["Cd", 3.32, -3.23, 0.09], ["Cd", 0.08, -3.23, 3.33], ["Cd", -3.29, 0.02, -3.29], ["Cd", 3.31, 0.03, 3.31], ["Cd", -3.3, 0.15, 3.32], ["Cd", 3.33, 0.16, -3.31], ["Cd", 0.08, 3.38, -3.3], ["Cd", -3.3, 3.38, 0.08], ["Cd", 3.32, 3.39, -0.06], ["Cd", -0.07, 3.39, 3.32]], "+1": [["Te", -1.63, -1.56, 1.6], ["Te", 1.64, -1.56, -1.6], ["Te", 1.58, 1.65, 1.58], ["Te", -1.57, 1.66, -1.59], ["Cd", -0.02, -3.23, -3.28], ["Cd", 0.04, -3.22, 3.29], ["Cd", -3.29, -3.23, -0.03], ["Cd", 3.3, -3.22, 0.04], ["Cd", -3.27, 0.03, -3.28], ["Cd", 3.29, 0.04, 3.28], ["Cd", -3.29, 0.11, 3.29], ["Cd", -3.26, 3.33, 0.03], ["Cd", 3.31, 0.11, -3.29], ["Cd", 3.27, 3.34, -0.03], ["Cd", -0.04, 3.36, 3.29], ["Cd", 0.06, 3.37, -3.29]]}}}, "notes": {"on all the methods": ["Charges from +2 to −2 were calculated, in a supercell of 54 atoms whose images lie 13.8 Å apart. There, at one mean-value k-point, away from Γ, VASP relaxed 31 defect structures with PBEsol, and then, with r²SCAN+rVV10, the best at each charge that the defect held. A relaxation stops, often at its first step in the second functional, once it is predicted to gain under 4 meV more in the first or 8 meV in the second (16 after its first step), and that gain is counted. One that runs out of steps may have up to 50 meV left. The size correction (after Kumagai and Oba) uses a static permittivity of 10.4. Of the structures in PBEsol, 12 began from random distortions, at charges of +2, +1 and 0. Where PBEsol left other forms near the best there, the lowest few were relaxed in r²SCAN+rVV10 too. That stage found no clearly lower state that is counted.", "Only the nearest neighbours are listed, so longer bonds may be left out.", "Every value leaves out spin–orbit coupling, which in r²SCAN+rVV10 narrows the host's gap by 0.26 eV (22%). It is strong in the 5d shell of Hf, so any level or spin that involves that shell is less sure.", "The host was relaxed with its symmetry kept. On a coarser k-mesh that both codes took, VASP's gap with the supercell's PAW files differs from our DFT code's in HSE06 by −0.092 eV (−5.8%), and in DD-RSH-CAM by −0.060 eV (−3.1%). The conduction-band bottom is set by our DFT code's gap, so depths below it from VASP's cells would change by as much against VASP's own.", "DD-RSH-CAM's share of exact exchange comes from the electronic permittivity in r²SCAN, and wasn't made self-consistent. Fitted to the screening in the random-phase approximation on r²SCAN's bands, its inverse range is 1.14 Å⁻¹.", "The search can still miss a lower structure. In 91 settled defects of a random sample, twelve further random starting structures at each charge that they held lowered the least energy at some Fermi level by over 0.1 eV in 11, in r²SCAN's first supercell. The median of those falls was 0.4 eV (17% of the gap), and the largest 1.9 eV. Counting unstable charges too, 27 of 424 states fell by over 0.1 eV. This record's values include no such further random structures.", "To scale any error here, 0.1 eV is 6.3% of this crystal's gap in HSE06. The tests and other runs of ours that the methods' notes cite mostly used earlier builds of the programs."], "on r²SCAN+rVV10": ["Aligned by the mean electrostatic potential, HSE06's valence-band top lies 0.25 eV below r²SCAN+rVV10's, and its conduction-band bottom 0.15 eV above r²SCAN+rVV10's, whose gap is 1.17 eV with the supercell's settings. Unless it is said below, a deep level stays put while those edges move, so its depth changes by that edge's shift.", "With r²SCAN+rVV10, VASP also relaxed the states that are stable or nearly so in a larger supercell, of 128 atoms whose images lie 18.4 Å apart, and corrected them likewise. That changed their energies by +0.01 eV at +2, +0.02 eV at +1, +0.05 eV at +1 with the electron trapped and −0.01 eV at 0. In that cell they and the perfect crystal were last relaxed with four k-points in place of one, which by itself changed their energies by up to 0.02 eV, except that a state with a trapped or a widely spread carrier kept one, and takes that change from a state without it. The results include those changes, while the structures and the relaxation that follows a capture are the first cell's. Any other charge takes the change of the nearest one that was repeated without a trapped carrier. Counting from the valence-band top, the first cell alone gave (+2/+1) at 1.16 eV; (+1/0) not settled.", "At the level (+2/+1) the electron is localised on a single Hf (one with 4 Te neighbours). Its energy is taken from the orbital that it fills, in the distorted cell with that orbital empty, since r²SCAN would spread it out, and moves with the conduction-band bottom from r²SCAN to HSE06. The level (+1/0) isn't given: a further electron may well be held like the one before it, but this method can't show how deeply. It isn't known whether the defect can turn negative.", "At a charge of +2, it has 4 Te at 2.75 Å, where Cd had 4 Te at 2.82 Å. At a charge of +1 the defect has the localised electron. 74% of its orbital is on one Hf. The Hf's 4 bonds to Te, of 2.75 Å, lengthen by 0.03 Å. Farther out, two Cd at 4.73 Å move most, by 0.07 Å inwards.", "At a charge of +1 the defect can capture a hole from the valence-band top, which frees 1.19 eV. The atoms then move, by 2.1 amu^½ Å in mass-weighted distance, and give 0.17 eV to phonons, so the emission peaks at 1.02 eV. Of that relaxation, 0.09 eV is the correction for the cell's size, mostly for the ions' polarisation beyond it. The motion and its forces are only those within the cell. By the forces that set off that motion, the phonons' mean energy is 16 meV, and so the Huang–Rhys factor is 11. That makes the band 0.13 eV wide at half its height in the cold, and 0.23 eV at 300 K. The two states' parabolas cross 1.5 eV up, which is the classical barrier to capture without light. Any error in HSE06's gap passes into these energies. Stiff modes rule the phonons' mean energy, so the Huang–Rhys factor is a lower bound. This isn't the light of a transition within Hf's own d or f shells, which wasn't calculated. In our tests of an earlier version of this method in GaN, emission peaks were 0.15 to 0.9 eV too low, or 4 to 26% of its gap. This capture's relaxation rests on one k-point in the first supercell, and has no usable check on more. ", "Where Hf has a partly filled d or f shell, its levels are less sure, since r²SCAN misplaces such a shell.", "These further numbers aren't settled. By r²SCAN+rVV10's own states, at +2, +1 and 0, without the trapped one, (+1/0) lies 0.13 eV inside the conduction band.", "These numbers aren't settled, and are only for information. With the Fermi level at the valence-band top, the formation energy came out at 2.37 eV or less at a charge of 0. A bound isn't a run's energy, but that of the next charge with a weakly bound carrier added.", "With the Fermi level less than 0.19 eV above the valence-band top its energy is below zero, so it would form until it had pushed the Fermi level back.", "The chemical potentials rest on energies at 0 K in r²SCAN+rVV10, by our DFT code, of the elements, the host and any competing phases, each relaxed within its symmetry and searched for lower magnetic states in small cells. Those phases were picked from lists of known and predicted crystals by earlier calculations and learned potentials' estimates, so one may have been missed. Unmeasured cells that seem to be only the host with a little of the guest weren't counted."], "on HSE06": ["Our DFT code then relaxed the perfect cell and four of the defect's structures in HSE06, on the same lattice but without dispersion forces. The perfect cell's atoms hardly moved. The valence-band top is the perfect cell's highest level, moved by HSE06's step from its k-point to the true top, and the gap of 1.6 eV is HSE06's by our DFT code.", "At each structure's end our DFT code searched for a lower electronic state, with the net spin free. The atoms were held in that search, so it can miss a state that is lower only once they have moved. For the states that count it found none more than 0.03 eV lower.", "With r²SCAN+rVV10, VASP also relaxed the states that are stable or nearly so in a larger supercell, of 128 atoms whose images lie 18.4 Å apart, and corrected them likewise. That changed their energies by +0.01 eV at +2, +0.05 eV at +1 and −0.01 eV at 0. In that cell they and the perfect crystal were last relaxed with four k-points in place of one, which by itself changed their energies by up to 0.02 eV, except that a state with a trapped or a widely spread carrier kept one, and takes that change from a state without it. HSE06 wasn't run in that cell, and its energies at those charges are given the same changes. Any other charge takes the change of the nearest one that was repeated without a trapped carrier. Where its own electron is spread and not trapped, that state takes the change of the one without it.", "It isn't known whether the defect can turn negative.", "Counting from the valence-band top, the study from r²SCAN+rVV10's energies, in the same gap, has (+2/+1) at 1.19 eV; (+1/0) not settled. That study's energy at a charge of +1 isn't plain r²SCAN's, whose self-interaction tends to spread a carrier. The trapped electron's energy is taken from its orbital, as calculated in the same structure without that carrier.", "At a charge of +2, it has 4 Te at 2.76 Å, where Cd had 4 Te at 2.82 Å. At a charge of +1, with one unpaired electron and 74% of the atoms' spin on one Hf, it has 4 Te at 2.82 Å, where Cd had 4 Te at 2.82 Å.", "The defect's own relaxation in HSE06 gained 0.00 eV at +2, 0.01 eV at +1 and 0.00 eV at 0. With self-interaction taken out, the study in r²SCAN traps an electron 0.38 eV from the conduction-band bottom, at a charge of +1. Methods can differ by half an eV or more on such a carrier, even on one structure.", "The atoms then move, by 2.4 amu^½ Å in mass-weighted distance, and give 0.28 eV to phonons, so the emission peaks at 0.90 eV. Of that relaxation, 0.10 eV is the correction for the cell's size, mostly for the ions' polarisation beyond it. The motion and its forces are only those within the cell. By the forces that set off that motion, the phonons' mean energy is 17 meV, and so the Huang–Rhys factor is 16. That makes the band 0.16 eV wide at half its height in the cold, and 0.29 eV at 300 K. The two states' parabolas cross 0.74 eV up, which is the classical barrier to capture without light. Any error in HSE06's gap passes into these energies. Stiff modes rule the phonons' mean energy, so the Huang–Rhys factor is a lower bound. This isn't the light of a transition within Hf's own d or f shells, which wasn't calculated. This hybrid's light, as it's calculated here, wasn't checked against measurement. This capture's relaxation rests on one k-point in the first supercell, and has no usable check on more. ", "Where Hf has a partly filled d or f shell, its levels are less sure, since its starting structures and spins come from semilocal functionals, and a hybrid too can misplace such a shell.", "These further numbers aren't settled. By HSE06's own states, at +2, +1 and 0, (+1/0) lies 0.18 eV inside the conduction band."], "on DD-RSH-CAM": ["Our DFT code then relaxed the perfect cell and four of the defect's structures in DD-RSH-CAM, on the same lattice but without dispersion forces. The perfect cell's atoms hardly moved. The valence-band top is the perfect cell's highest level, moved by DD-RSH-CAM's step from its k-point to the true top, and the gap of 2.0 eV is DD-RSH-CAM's by our DFT code. DD-RSH-CAM's share of exact exchange falls from 100% at short range to 13% at long range, which is the inverse of the crystal's electronic permittivity, and is half way between at 0.4 Å.", "At each structure's end our DFT code searched for a lower electronic state, with the net spin free. The atoms were held in that search, so it can miss a state that is lower only once they have moved. For the states that count it found none more than 0.03 eV lower.", "With r²SCAN+rVV10, VASP also relaxed the states that are stable or nearly so in a larger supercell, of 128 atoms whose images lie 18.4 Å apart, and corrected them likewise. That changed their energies by +0.01 eV at +2, +0.05 eV at +1 and −0.01 eV at 0. In that cell they and the perfect crystal were last relaxed with four k-points in place of one, which by itself changed their energies by up to 0.02 eV, except that a state with a trapped or a widely spread carrier kept one, and takes that change from a state without it. DD-RSH-CAM wasn't run in that cell, and its energies at those charges are given the same changes. Any other charge takes the change of the nearest one that was repeated without a trapped carrier. Where its own electron is spread and not trapped, that state takes the change of the one without it.", "No negative state was found to be stable in the gap.", "Counting from the valence-band top, the study from r²SCAN+rVV10's energies, in HSE06's gap of 1.6 eV, has (+2/+1) at 1.19 eV; (+1/0) not settled. That puts (+2/+1) 0.38 eV below HSE06's conduction-band bottom. That study's energy at a charge of +1 isn't plain r²SCAN's, whose self-interaction tends to spread a carrier. The trapped electron's energy is taken from its orbital, as calculated in the same structure without that carrier.", "At a charge of +2, it has 4 Te at 2.75 Å, where Cd had 4 Te at 2.82 Å. At a charge of +1, with one unpaired electron and 74% of the atoms' spin on one Hf, it has 4 Te at 2.82 Å, where Cd had 4 Te at 2.82 Å. At a charge of 0, with two unpaired electrons and 65% of the atoms' spin on one Hf, it has 4 Te at 2.81 Å, where Cd had 4 Te at 2.82 Å.", "The defect's own relaxation in DD-RSH-CAM gained 0.00 eV at +2, 0.01 eV at +1 and 0.00 eV at 0. With self-interaction taken out, the study in r²SCAN traps an electron 0.38 eV from the conduction-band bottom, at a charge of +1. Methods can differ by half an eV or more on such a carrier, even on one structure.", "Of that relaxation, 0.09 eV is the correction for the cell's size, mostly for the ions' polarisation beyond it. The motion and its forces are only those within the cell. By the forces that set off that motion, the phonons' mean energy is 18 meV, and so the Huang–Rhys factor is 16. That makes the band 0.16 eV wide at half its height in the cold, and 0.29 eV at 300 K. The two states' parabolas cross 1.00 eV up, which is the classical barrier to capture without light. Any error in DD-RSH-CAM's gap passes into these energies. Stiff modes rule the phonons' mean energy, so the Huang–Rhys factor is a lower bound. This isn't the light of a transition within Hf's own d or f shells, which wasn't calculated. This hybrid's light, as it's calculated here, wasn't checked against measurement. This capture's relaxation rests on one k-point in the first supercell, and has no usable check on more. ", "Where Hf has a partly filled d or f shell, its levels are less sure, since its starting structures and spins come from semilocal functionals, and a hybrid too can misplace such a shell."]}, "run_times": ["HSE06 single point, with a search for lower states, in our DFT code, 2 runs (54 atoms): 200 to 442 s each on 8 vCPUs (AMD EPYC, Intel Xeon).", "HSE06 relaxation, with a search for lower states, in our DFT code, 5 runs (54 atoms): 151 to 1,899 s each on 8 vCPUs (AMD EPYC, Intel Xeon).", "HSE06 band edges of the host in our DFT code (2 atoms): 4 s on 16 vCPUs (AMD EPYC).", "DD-RSH-CAM single point, with a search for lower states, in our DFT code, 2 runs (54 atoms): 292 to 529 s each on 8 vCPUs (AMD EPYC).", "DD-RSH-CAM relaxation, with a search for lower states, in our DFT code, 5 runs (54 atoms): 184 to 2,423 s each on 8 vCPUs (AMD EPYC, Intel Xeon).", "DD-RSH-CAM band edges of the host in our DFT code (2 atoms): 7 s on 16 vCPUs (AMD EPYC).", "HSE06 single point of a reference in our DFT code, 2 runs (2 atoms): 17 to 21 s each on 8 vCPUs (AMD EPYC).", "r²SCAN+rVV10 single point, with a search for lower states, in our DFT code, 3 runs (54 atoms): 55 to 180 s each on 8 vCPUs (AMD EPYC, Intel Xeon).", "r²SCAN+rVV10 single point of a reference in our DFT code, 2 runs (2 atoms): 4 to 6 s each on 8 vCPUs (AMD EPYC)."]}